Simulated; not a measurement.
{"formula": "La3Pd4Si2", "space_group": "C2/m", "property": "orbital make-up of the electronic states", "method": {"name": "r²SCAN, with Löwdin's projections of the states", "program": "our DFT code", "known_error": "In our tests on 61 crystals, our DFT code and VASP agreed within 0.05 eV on a centre and 1 point on a share nine times in ten, but another choice of orbitals often changes a share by 10 to 60% of itself, and typically moves a centre by 0.1 eV, or by 0.3 for an early metal's d and 0.7 for a metal's p."}, "notes": ["Our DFT code projects the states on free atoms' orbitals, made orthogonal by Löwdin's method, and our own script averages over energy, so counts and shares are approximate.", "A shell's centre is the mean energy of the middle 80% of its filled states, over all its element's atoms, and its marks are the means around their 10% and 90% points. Its count includes its share of the bonds, so a formally empty shell has one too.", "Energies are from the Fermi level, and states are counted down to −12 eV, or −17 for La 5d and Si 3p. A shell may have gaps between its marks, so its centre is a mean and needn't be a level. Weight in a distant band can pull a mark far out, and the centre too.", "Densities of states are of both spins, and are converged to about 5%, except beside narrow peaks and in dips. Those at the Fermi level are averaged over about 0.1 eV, so beside a steep edge they take in its tail.", "The rest of the states lies in shells that aren't named, such as most elements' outer s, or in no orbital, as between the atoms. Most metals' empty p shells aren't projected on, so their neighbours' counts and shares take in part of that weight.", "The d shell of La is wide enough to take in part of the neighbours' states, so its weight in the filled states and at the Fermi level can be too high.", "The f shell of La is empty in the free atom, so its count is mixed in from other states, and its weight in the filled states and at the Fermi level depends much on the projection."], "values": {"filled_shells": {"La 5d": {"electrons_per_atom": 2.0, "centre_eV": -2.34, "lower_mark_eV": -5.7, "upper_mark_eV": -0.3}, "La 4f": {"electrons_per_atom": 0.2, "centre_eV": -1.87, "lower_mark_eV": -4.2, "upper_mark_eV": -0.2}, "Pd 4d": {"electrons_per_atom": 9.3, "centre_eV": -3.31, "lower_mark_eV": -4.4, "upper_mark_eV": -2.0}, "Si 3p": {"electrons_per_atom": 2.9, "centre_eV": -2.44, "lower_mark_eV": -4.7, "upper_mark_eV": -0.3}}, "states_at_the_fermi_level_per_eV_per_atom": 0.66, "mean_states_per_eV_per_atom_in_ranges_from_the_fermi_level": {"−1.5 to 0 eV": 0.6, "−0.3 to 0 eV": 0.71, "0 to 0.3 eV": 0.6, "0 to 1.5 eV": 0.73}, "shares_at_the_fermi_level_percent": {"Si 3p": 32, "La 5d": 31, "Pd 4d": 18, "La 4f": 5, "the rest": 15}, "states_at_the_fermi_level_per_eV_per_atom_of_its_element": {"La 5d": 0.61, "La 4f": 0.096, "Pd 4d": 0.26, "Si 3p": 0.94}}, "structure": {"cell": {"a": 11.228, "b": 4.308, "c": 8.634, "beta": 103.79}, "sites": [["La", "2a", 0, 0, 0], ["La", "4i", 0.3299, 0, 0.3303], ["Pd", "4i", 0.0578, 0, 0.3783], ["Pd", "4i", 0.2864, 0, 0.9253], ["Si", "4i", 0.3956, 0, 0.7144]], "relaxed_in": "r²SCAN", "starting_structure": "a calculated one from the Alexandria database"}, "ground_state": {"method": "r²SCAN", "program": "our DFT code", "energy_above_hull_meV_per_atom": 39, "magnetic_order": "none"}, "notes_on_the_results": {"notes": ["Within 1.5 eV of the Fermi level the density of states, per eV and atom and averaged over about 0.1 eV, is highest (1.11) at +1.30 eV. Within 1.5 eV of the Fermi level it is lowest (0.34) at −1.10 eV."]}, "run_times": {"this_property": ["Our DFT code, r²SCAN single point with density of states (9 atoms, 405 k-points, 2,048-point k-mesh for the density of states): 31 s on 16 vCPUs (AMD EPYC)."]}}